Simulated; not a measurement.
{"formula": "C21H14N2OS", "space_group": "P-1", "property": "band gap", "method": {"name": "HSE06, without phonons or spin–orbit coupling, but for the values that name the coupling", "program": "dft", "known_error": ""}, "notes": ["Coordinates of k are in the reciprocal axes of the conventional cell."], "values": {"band_gap_eV": 3.59, "gap_type": "indirect", "valence_top_at": "Γ", "conduction_bottom_at": "zone-boundary point k = (0, 0.5, −0.5)", "least_direct_gap_eV": 3.63, "least_direct_gap_at": "zone-boundary point k = (0, 0.5, −0.5)", "band_gap_with_spin_orbit_eV": 3.59}, "structure": {"cell": {"a": 8.131, "b": 8.536, "c": 11.793, "alpha": 101.41, "beta": 101.18, "gamma": 93.73}, "sites": [["C", "2i", -0.0016, 0.1761, 0.2591], ["C", "2i", 0.0372, 0.0718, 0.1638], ["C", "2i", 0.0748, 0.3403, 0.8647], ["C", "2i", 0.1001, 0.4283, 0.7796], ["C", "2i", 0.1267, 0.28, 0.3398], ["C", "2i", 0.1613, 0.3897, 0.98], ["C", "2i", 0.1823, 0.8176, 0.7277], ["C", "2i", 0.2033, 0.0698, 0.1498], ["C", "2i", 0.2089, 0.5673, 0.8104], ["C", "2i", 0.2117, 0.9766, 0.5541], ["C", "2i", 0.2177, 0.8485, 0.6134], ["C", "2i", 0.2668, 0.9348, 0.45], ["C", "2i", 0.2761, 0.7155, 0.5546], ["C", "2i", 0.2862, 0.5884, 0.6219], ["C", "2i", 0.276, 0.5305, 0.0142], ["C", "2i", 0.2918, 0.2807, 0.3247], ["C", "2i", 0.2991, 0.6233, 0.9292], ["C", "2i", 0.3306, 0.1754, 0.2295], ["C", "2i", 0.3728, 0.5846, 0.1303], ["C", "2i", 0.4823, 0.7222, 0.1569], ["C", "2i", 0.4933, 0.8061, 0.0667], ["H", "2i", -0.0162, 0.2345, 0.8381], ["H", "2i", 0.0319, 0.3881, 0.6886], ["H", "2i", 0.0631, 1.0079, 0.8997], ["H", "2i", 0.0982, 0.3607, 0.4151], ["H", "2i", 0.1423, 0.323, 0.0466], ["H", "2i", 0.1707, 0.0931, 0.5836], ["H", "2i", 0.2332, 0.9871, 0.076], ["H", "2i", 0.2645, 0.8993, 0.8038], ["H", "2i", 0.2777, 1.0079, 0.3863], ["H", "2i", 0.3891, 0.3628, 0.3887], ["H", "2i", 0.3606, 0.5156, 0.1968], ["H", "2i", 0.4584, 0.1772, 0.2154], ["H", "2i", 0.4227, 0.0832, 0.9145], ["H", "2i", 0.4395, 0.2354, 0.7552], ["O", "2i", 0.3333, 0.4548, 0.5991], ["N", "2i", 0.2322, 0.654, 0.7239], ["N", "2i", 0.406, 0.7608, 0.9571], ["S", "2i", 0.3271, 0.7439, 0.4261]], "relaxed_in": "r²SCAN+rVV10", "starting_structure": "a measured one from the Crystallography Open Database"}, "ground_state": {"method": "r²SCAN+rVV10", "program": "dft", "energy_above_hull_meV_per_atom": 220, "band_gap_eV": 2.86, "magnetic_order": "none"}, "notes_on_the_results": {"notes": ["Spin–orbit coupling doesn't change the gap in r²SCAN on this structure, and so is taken not to change HSE06's.", "The remaining notes are on the crystal's structure and ground state.", "Its volume ends 6% smaller than in the measured structure from which it began. The calculation leaves out thermal and zero-point expansion."]}, "run_times": {"this_property": ["HSE06 single point with band energies (78 atoms, 12 k-points, bands at 7 k-points): 49 s on 32 vCPUs (Intel Xeon).", "r²SCAN single point, 2 runs (78 atoms): 13 s (18 k-points) and 53 s (64 k-points) on 16 vCPUs (Intel Xeon).", "r²SCAN single point with band energies, 2 runs (78 atoms, 18 k-points): 13 s (bands at 31 k-points) and 64 s (bands at 94 k-points) on 16 vCPUs.", "r²SCAN+SOC single point with band energies (78 atoms, 18 k-points, with a search for the band edges over many further k-points): 47 s on 16 vCPUs (Intel Xeon).", "Together these used 77 vCPU-minutes.", "Of these, the runs added for a study of the band edges with spin–orbit coupling (methods run: r²SCAN, r²SCAN+SOC) used 51 vCPU-minutes.", "A calculation may also rest on runs that weren't added for it."]}}